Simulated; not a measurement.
{"step": "SiH2OC(CH3)(CHC(CH3)(O))* → SiHOC(CH3)(CHC(CH3)(O))* + H*", "face": "ScSi(010)", "about": "Part of a network of reactions for the thermal atomic layer deposition of ScSi on itself. The slab was cut from the crystal at rev-vdW-DF2's lattice (a = 3.975, b = 9.870, c = 3.658 Å), and is 7.6 Å thick, with its lowest 50% of atoms held and Sc and Si outermost. In rev-vdW-DF2 it had the lowest surface energy of 26 endings of 9 low-index faces that aren't polar, each in its smallest cell, at chemical potentials midway between those of the film's equilibria with its two neighbouring solids. In rev-vdW-DF2's tests of this slab with Cl, CO and an adatom, a finer k-mesh than the energies' moved an energy of adsorption by up to 0.01 eV (0.6%), a wider cell (where the site was the same) by 0.007 eV (0.3%), and more held layers by 0.02 eV (1.1%), where the percentages are of those energies' mean size. Its low work function can bring the program's warning of density in the vacuum, but 7.5 Å more vacuum moved the energies of HN(CH₃)₂, CH₃ and Br by at most 0.001 eV (0.1% of their binding).", "method": "Plane-wave PAW DFT in our DFT code. rev-vdW-DF2 made the structures and vibrations, from starts that learned potentials proposed, and r²SCAN+rVV10, optB88-vdW and RPBE are single points on those structures. optB88-vdW is close kin to rev-vdW-DF2, so their agreement shows little, and RPBE has no dispersion, so it binds large fragments too weakly. A star marks what is adsorbed. Each fragment is alone in its cell on a clean face, where a film that grows is crowded and rough. Energies are electronic, with no zero-point energy unless they say so. The slab is Sc32Si32, with its lowest 32 atoms held, in a cell of 1.16 nm² by 25 Å, with a dipole correction. Its k-mesh is 2×2 shifted for structures and 3×3 for energies, which are extrapolated from a Gaussian smearing of 0.2 eV. Each energy had a search for lower electronic states. rev-vdW-DF2's also tested for a magnet, and the other methods have spin only where it found one. Wavenumbers are with the slab held still, so by the reduced mass the stretch of a bond to one of its atoms is too low, by up to about half where that atom is much the lighter. Reactants and products are each at their lowest found, and apart, from runs that aren't among those timed here. Atoms count as bonded within 1.22 times the sum of their covalent radii plus 0.1 Å, and hollows of different stacking aren't told apart.", "search": "The learned potential PET-MAD began 18 scans and 40 guesses with the bonds half made, and refined the lowest, which it also tried at 24 other places. Another learned potential climbed from 32 copies of the lowest tops. DFT tried 4 of the lowest paths, and a lower one may exist. Moves between sites and conformers are taken to be faster than the step. One calculator jumped between all these structures, which is the likely cause of any warning on its trajectory's energy.", "known_errors": ["Against 15 barriers of small molecules on Ru, Rh, Ir and NiAl, derived from measurements (three are those of functionals that match molecular beams, one of them RPBE), the mean absolute error was 0.41 eV (46% of the mean size) in rev-vdW-DF2, 0.50 (55%) in r²SCAN+rVV10, 0.35 (39%) in optB88-vdW and 0.16 (18%) in RPBE. On average rev-vdW-DF2 put the 7 from the gas 0.56 eV (77%) too low, the 5 splittings on the surface 0.29 eV (31%) too low and the 3 recombinations 0.28 eV (22%) too high. In rev-vdW-DF2, 29 differences between them of over 0.2 eV (0.87 on average) were 58% off, and 86% had the right sign. So rev-vdW-DF2 missed our pass mark (0.2 eV and 25%, with differences under 50% off and 85% right in sign). RPBE met it. Trends between faces are barely tested. No measured case had a halogen, a precursor or a large ligand, or was on Mo or a silicide.", "A random 162 steps were searched again on PET-MAD alone, about three times as hard and from another seed. In rev-vdW-DF2 its top was over 0.1 eV lower (about 14% of a typical barrier) in 24, and that much higher in 11. Only 10 of the lower ones were converged saddles that lead to the products, and those were at most 0.5 eV lower.", "As a test of the program alone, VASP made r²SCAN+rVV10 single points on the same structures for 1099 steps of smaller fragments without spin. Its barriers differed from our DFT code's by a mean 0.004 eV (0.6% of their mean size), and by at most 0.03."], "outcome": "The top is a saddle that was converged on DFT's forces, with a negative curvature along its mode. DFT relaxations from its two sides gave the structures before and after it. Those could stop at 0.05 eV/Å, so either may be a shelf and no true minimum.", "top_above_the_reactants_eV": {"rev-vdW-DF2": 0.4, "r²SCAN+rVV10": 0.44, "optB88-vdW": 0.48, "RPBE": 0.49, "range": "0.09 eV, 20% of their mean size (0.08 eV without RPBE)"}, "reaction_energy_eV": {"rev-vdW-DF2": -0.3, "r²SCAN+rVV10": -0.32, "optB88-vdW": -0.25, "RPBE": -0.27, "range": "0.07 eV, 25% of their mean size (0.07 eV without RPBE)", "signs": "agree"}, "rates": {"about": "By transition-state theory, at kT/h over the highest in free energy of the top and the two sides, with no tunnelling, diffusion or count of equivalent paths. Where two fragments meet, a constant is per site, and is to be multiplied by both coverages. The adsorbate's atoms vibrate harmonically on a rigid slab, with imaginary modes and those under 50 cm⁻¹ raised to that, which understates the entropy of what is loosely bound.", "°C": [200, 300, 400], "forward": {"rev-vdW-DF2_zero_point_change_to_the_top_eV": -0.08, "rev-vdW-DF2_prefactor_over_the_top_at_300_°C_per_s": "4.4e+12", "log10_rate_constant_per_s": {"rev-vdW-DF2": [9.2, 9.8, 10.2], "r²SCAN+rVV10": [8.7, 9.4, 9.9], "optB88-vdW": [8.3, 9.1, 9.7], "RPBE": [8.2, 9.0, 9.6], "range": [1.0, 0.8, 0.6], "range_without_RPBE": [0.9, 0.7, 0.5]}}, "backward": {"rev-vdW-DF2_zero_point_change_to_the_top_eV": -0.04, "rev-vdW-DF2_prefactor_over_the_top_at_300_°C_per_s": "7.7e+12", "log10_rate_constant_per_s": {"rev-vdW-DF2": [5.8, 7.1, 8.0], "r²SCAN+rVV10": [5.1, 6.5, 7.5], "optB88-vdW": [5.4, 6.8, 7.7], "RPBE": [5.1, 6.5, 7.5], "range": [0.7, 0.6, 0.5], "range_without_RPBE": [0.7, 0.6, 0.5]}}}, "in_rev-vdW-DF2": {"apart": {"SiH2OC(CH3)(CHC(CH3)(O))*": "C to 1 Sc (×3); O to 2 Sc; C to 2 Sc; O to 1 Sc; Si to 2 Sc; H to 1 Sc", "SiHOC(CH3)(CHC(CH3)(O))*": "C to 1 Sc (×3); O to 1 Sc (×2); C to 2 Sc; Si to 3 Sc and 1 Si; H to 1 Sc", "H*": "H to 2 Sc"}, "along_the_path": {"before": {"eV_against_the_top_on_the_structures_mesh": -0.05, "parting_Si15–H17_Å": 1.77, "bonded": "O to 1 Sc (×2); C to 1 Sc (×2); C to 2 Sc; H to 1 Sc (×3); Si to 3 Sc and 1 Si"}, "top": {"eV_against_the_top_on_the_structures_mesh": 0.0, "parting_Si15–H17_Å": 2.37, "bonded": "O to 1 Sc (×2); C to 1 Sc (×2); C to 2 Sc; H to 1 Sc (×2); Si to 3 Sc and 1 Si; H to 2 Sc"}, "after": {"eV_against_the_top_on_the_structures_mesh": -0.01, "parting_Si15–H17_Å": 2.6, "bonded": "O to 1 Sc (×2); C to 1 Sc (×2); C to 2 Sc; H to 1 Sc (×2); Si to 3 Sc and 1 Si; H to 2 Sc and 1 Si"}}, "at_the_top": {"bonds_to_the_slab_Å": {"O6–Sc(s)": [2.03], "C7–Sc(s)": [2.43], "C9–Sc(s)": [2.36, 2.55], "C10–Sc(s)": [2.69], "H13–Sc(s)": [2.26], "O14–Sc(s)": [2.52], "Si15–Si(s)": [2.46], "Si15–Sc(s)": [2.74, 2.78, 3.31], "H16–Sc(s)": [2.08], "H17–Sc(s)": [2.06, 2.11]}, "own_bonds_Å": {"C1–C5": 1.51, "C5–O6": 1.33, "C5–C7": 1.39, "C7–C9": 1.48, "C9–C10": 1.52, "C9–O14": 1.46, "O14–Si15": 1.73, "Si15–H16": 1.61}, "bader_charge_e": -2.27, "bader_charges_e": {"C1": 0.02, "C5": 0.61, "O6": -1.22, "C7": -0.21, "C9": 0.06, "C10": -0.01, "O14": -1.33, "Si15": 0.97}, "work_function_eV": {"clean": 2.93, "with_it": 3.45}, "d_band_centre_of_the_bonded_atoms_when_clean_eV": 1.38, "largest_move_of_a_slab_atom_Å": 0.37, "wavenumbers_cm-1": "215i 86 100 114 131 179 188 205 217 226 241 276 290 314 367 388 445 478 547 594 611 675 702 730 816 887 952 986 998 1001 1049 1061 1100 1152 1164 1310 1339 1352 1380 1409 1418 1478 1489 1517 2727 2916 2931 2970 3017 3019 3051", "structure_Å": "C1 0.00 0.00 3.27; H2 -0.55 0.35 4.16; H3 0.18 0.88 2.63; H4 0.96 -0.42 3.59; C5 -0.85 -1.00 2.54; O6 -1.98 -0.50 2.04; C7 -0.47 -2.34 2.52; H8 0.47 -2.57 3.04; C9 -1.24 -3.51 2.03; C10 -2.65 -3.56 2.61; H11 -3.12 -2.57 2.55; H12 -2.59 -3.88 3.66; H13 -3.34 -4.29 2.12; O14 -0.68 -4.82 2.36; Si15 0.79 -5.47 1.72; H16 0.25 -6.97 1.96; H17 1.74 -3.47 0.88; Sc(s) -2.64 0.26 0.28; Sc(s) 0.08 -2.40 0.15; Sc(s) -2.13 -4.84 0.30; Si(s) 0.38 -5.04 -0.67; Sc(s) 2.98 -4.95 0.16; Sc(s) 0.65 -7.69 0.05"}}, "run_times": ["a search for a fragment's poses with the learned potential PET-MAD (81 atoms): 591 s on 16 vCPUs (AMD EPYC).", "a search for a step's saddles with the learned potential PET-MAD (81 atoms): 422 s on 16 vCPUs (AMD EPYC).", "rev-vdW-DF2 search for a saddle and its ends in our DFT code, with the learned potential PET-MAD choosing the steps, 2 runs (81 atoms): 183 to 1,672 s each on 16 vCPUs (AMD EPYC, Intel Xeon).", "rev-vdW-DF2 relaxation of a slab in our DFT code (64 atoms): 66 s on 16 vCPUs (Intel Xeon).", "rev-vdW-DF2 single point on a slab in our DFT code, with a search for lower electronic states, 3 runs (64 to 81 atoms): 26 to 466 s each on 16 vCPUs (AMD EPYC, Intel Xeon).", "r²SCAN+rVV10 single point on a slab in our DFT code, with a search for lower electronic states, 2 runs (64 to 81 atoms): 99 to 155 s each on 16 vCPUs (AMD EPYC).", "optB88-vdW single point on a slab in our DFT code, with a search for lower electronic states, 2 runs (64 to 81 atoms): 34 to 72 s each on 16 vCPUs (AMD EPYC).", "RPBE single point on a slab in our DFT code, with a search for lower electronic states, 2 runs (64 to 81 atoms): 48 to 82 s each on 16 vCPUs (Intel Xeon).", "searches for saddles and their ends with a learned potential, and not DFT (81 atoms): 18 s on one shared H100.", "rev-vdW-DF2 force constants of an adsorbate by finite differences in our DFT code, 3 runs (81 atoms): 437 to 1,576 s each on 16 vCPUs (AMD EPYC, Intel Xeon)."]}